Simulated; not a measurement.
{"material": "bilayer VNi₂Te₃", "family": "van der Waals bilayers", "design": {"layer": "VNi2Te3"}, "joint": "bilayer VNi₂Te₃", "method": "Two layers in vacuum, at 0 K, with their atoms and lattice relaxed in r²SCAN+rVV10 (PAW, 500 eV, and 700 eV for the lattice). They are also pressed up to 1.2 Å closer and relaxed again, and the lower minimum is kept. Stiffnesses are those between the layers' centres of mass, with each plane of atoms free to move as a whole, and that for shear is the mean of two directions. The parted layers keep the joint's lattice. Where a crystal has two unlike gaps that alternate, only one is calculated. Band gaps are found on a k-mesh, where any spin–orbit shift is r²SCAN's, and any shift to HSE06 is interpolated from a mesh that may be coarser. Energies and forces have no spin–orbit coupling or dipole correction. No other stacking, magnetic order or charge-density wave is sought.", "check_against_measurements": {"summary": "Against the shear modes of few-layer graphene, hBN and 18 stacks of chalcogenides, measured by Raman scattering or pump and probe, the mean shear stiffness was 38% off in a change between two of them, and it met the check's bar only without Bi₂Te₃ (Zhao et al., 2014), which had been set aside beforehand. It was too low in every case, and by 26 to 62% in the tellurides, among them MnBi₂Te₄ (Bartram et al., 2022), the only magnet or ternary, and one crystal's softer direction was threefold off (Froehlicher et al., 2017). Against breathing modes the normal stiffness was too low in 17 of 20 crystals, and most of its error is from Bi₂Te₃ and MnBi₂Te₄, whose measurements others contradict. The gap was 0.15 Å wider on average than 26 bulk crystals' (Crystallography Open Database), or 0.08 Å without the four whose outermost atoms are pnictogens. The work of separation missed its bar, and at 0.19 J/m² off in a change did no better than predicting none.", "properties": {"shear stiffness": {"bar": "met", "least_change_taken_as_resolved": "40%"}, "normal stiffness": {"bar": "missed, with an error in a change of 76% on all 20 crystals, against a bar of 28%, and 104% for predicting no change", "least_change_taken_as_resolved": "80%"}, "gap between the layers": {"bar": "missed, with an error in a change of 0.33 Å, against a bar of 0.15, and 0.64 for predicting no change", "least_change_taken_as_resolved": "0.35 Å"}}, "failed": {"work of separation": "an error in a change of 0.19 J/m², against a bar of 0.10 and 0.19 for predicting no change"}}, "start": "The layers began as they lie in a library's structure of the crystal, which a learned potential had relaxed. The library doesn't list that structure as measured. Their gap began at 3.22 Å. Once relaxed, they were pressed 1.2 Å closer and relaxed again, which led to the same energy, within 0.002 J/m².", "spins": "The spins began parallel. The cell's moment is 1.19 μB.", "k_mesh": [15, 5], "values": {"normal_stiffness_GPa_per_nm": 54.2, "breathing_mode_per_cm": 25.3, "breathing_mode_share_of_rigid_motion": 1.0, "shear_stiffness_GPa_per_nm": 15.9, "shear_modes_per_cm": [13.6, 13.8], "gap_between_outermost_nuclei_angstrom": 3.156, "nearest_atoms": "Te–Te", "nearest_distance_angstrom": 3.88, "work_of_separation_J_per_m2": 0.353, "rigid_pull_angstrom_and_J_per_m2": [[-0.3625, 0.0531], [-0.1825, 0.0114], [-0.0025, 0.0], [0.1775, 0.0078], [0.3575, 0.0268], [0.5375, 0.052], [0.7175, 0.0797], [0.8975, 0.1076], [1.0775, 0.1344]], "one_layer_as_it_lies_in_the_joint": {"method": "r²SCAN+rVV10 without spin–orbit coupling", "band_gap_eV": 0}, "bilayer": {"method": "r²SCAN+rVV10 without spin–orbit coupling", "band_gap_eV": 0}}, "structure_before_relaxing": {"lattice_angstrom": [[3.6752, 0.0, 0.0], [0.0, 10.5431, 0.0], [0.0, 0.0, 25.92]], "symbols": ["V", "Te", "Te", "Ni", "Ni", "Te", "Ni", "Ni", "Te", "V", "Te", "Te", "V", "Te", "Te", "Ni", "Ni", "Te", "Ni", "Ni", "Te", "V", "Te", "Te"], "positions_angstrom": [[2.756, 5.869, 9.4], [0.919, 4.673, 7.595], [2.756, 7.942, 7.803], [0.919, 4.101, 10.194], [0.919, 8.056, 9.516], [0.919, 6.341, 11.349], [2.756, 3.362, 8.716], [2.756, 9.95, 9.395], [2.756, 2.79, 11.316], [0.919, 1.595, 9.511], [0.919, 10.064, 11.108], [2.756, 1.122, 7.562], [2.756, 2.789, 16.409], [0.919, 1.593, 14.604], [2.756, 4.862, 14.812], [0.919, 1.021, 17.204], [0.919, 4.976, 16.525], [0.919, 3.261, 18.358], [2.756, 0.282, 15.726], [2.756, 6.87, 16.404], [2.756, 10.254, 18.325], [0.919, 9.058, 16.52], [0.919, 6.984, 18.117], [2.756, 8.585, 14.571]], "layer": [0, 0, 0, 0, 0, 0, 0, 0, 0, 0, 0, 0, 1, 1, 1, 1, 1, 1, 1, 1, 1, 1, 1, 1]}, "structure": {"lattice_angstrom": [[3.6766, 0.0, 0.0], [0.0, 10.475, 0.0], [0.0, 0.0, 25.92]], "symbols": ["V", "Te", "Te", "Ni", "Ni", "Te", "Ni", "Ni", "Te", "V", "Te", "Te", "V", "Te", "Te", "Ni", "Ni", "Te", "Ni", "Ni", "Te", "V", "Te", "Te"], "positions_angstrom": [[2.757, 5.826, 9.472], [0.919, 4.628, 7.666], [2.757, 7.922, 7.883], [0.919, 4.073, 10.258], [0.919, 8.024, 9.557], [0.919, 6.318, 11.383], [2.757, 3.375, 8.804], [2.757, 9.881, 9.504], [2.757, 2.807, 11.376], [0.919, 1.608, 9.592], [0.919, 9.982, 11.174], [2.757, 1.122, 7.687], [2.757, 2.747, 16.33], [0.919, 1.548, 14.547], [2.757, 4.848, 14.748], [0.919, 0.98, 17.118], [0.919, 4.949, 16.419], [0.919, 3.233, 18.236], [2.757, 0.281, 15.665], [2.757, 6.806, 16.366], [2.757, 10.202, 18.257], [0.919, 9.004, 16.45], [0.919, 6.908, 18.04], [2.757, 8.512, 14.539]], "layer": [0, 0, 0, 0, 0, 0, 0, 0, 0, 0, 0, 0, 1, 1, 1, 1, 1, 1, 1, 1, 1, 1, 1, 1]}, "run_times": ["a step, with no result: 1,429 s on 16 vCPUs (Intel Xeon).", "r²SCAN+rVV10 relaxation of the lattice in the DFT code, 2 runs (24 atoms): 1,925 to 3,786 s each on 16 vCPUs (AMD EPYC).", "r²SCAN+rVV10 relaxation, 3 runs (12 to 24 atoms): 182 to 1,112 s each on 16 vCPUs (AMD EPYC).", "r²SCAN+rVV10 single points, 78 runs (24 atoms): 190 to 1,986 s each on 16 vCPUs (AMD EPYC, Intel Xeon).", "r²SCAN+rVV10 band edges, 2 runs (12 to 24 atoms): 146 to 210 s each on 16 vCPUs (AMD EPYC)."]}